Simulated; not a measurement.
{"formula": "Sr6MgAg", "space_group": "I4/mmm", "property": "Bader charges", "method": {"name": "r²SCAN, with Bader's analysis of the density", "program": "our DFT code", "known_error": "In our tests on over 100 crystals, our DFT code's and VASP's mean charges of an element differed by 0.01 e in the median, and by about 0.3 e at most, in perchlorates, where our DFT code's match a calculation with all the electrons."}, "notes": ["Sites are numbered by element in the order of the structure's list, and are given only where an element's atoms differ by 0.05 e or more.", "A Bader charge is not an oxidation state: in a salt it's usually smaller, and in an alloy it also counts how the atoms share the space.", "Our own script averages the atoms' charges, and gives any maximum of the density on a bond between two like atoms of a non-metal or metalloid to those atoms.", "Electrons between the atoms, as in an electride, count as an atom's unless the density has a maximum there."], "structure": {"cell": {"a": 5.82, "c": 20.992}, "sites": [["Sr", "4e", 0, 0, 0.2475], ["Sr", "8g", 0, 0.5, 0.094], ["Mg", "2a", 0, 0, 0], ["Ag", "2b", 0, 0, 0.5]], "relaxed_in": "r²SCAN", "starting_structure": "a calculated one from the Alexandria database"}, "values": {"mean_charges_e": {"Sr": 0.57, "Mg": -1.62, "Ag": -1.79}, "charges_of_unlike_sites_e": {"Sr1": -0.11, "Sr2": 0.91}, "mean_basin_volumes_Å3": {"Sr": 41.3, "Mg": 56.1, "Ag": 51.5}}, "ground_state": {"method": "r²SCAN", "program": "our DFT code", "energy_above_hull_meV_per_atom": 59, "magnetic_order": "none"}, "run_times": {"this_property": ["Our DFT code, r²SCAN single point with Bader charges (8 atoms, 243 k-points): 22 s on 4 vCPUs (AMD EPYC)."]}}